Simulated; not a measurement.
{"formula": "CaLa2H8", "space_group": "Immm", "property": "band gap", "method": {"name": "HSE06, without phonons or spin–orbit coupling, but for the values that name the coupling", "program": "dft", "known_error": "In our tests on 150 semiconductors to which it gave 1 to 4 eV, HSE06 missed the measured gap by 0.3 eV on average, and was up to about 1 eV too narrow in ionic ones."}, "notes": ["HSE06's band edges were sought on its k-mesh, at points where the ground state's bands lie at or near their edges, and where its own levels pointed to a narrower gap. So a place that symmetry doesn't fix is usually taken from those bands, and is only rough.", "Coordinates of k are in the reciprocal axes of the conventional cell."], "structure": {"cell": {"a": 4.007, "b": 5.33, "c": 11.939}, "sites": [["Ca", "2a", 0, 0, 0], ["La", "4i", 0, 0, 0.324], ["H", "4h", 0, 0.2335, 0.5], ["H", "4j", 0.5, 0, 0.1905], ["H", "8l", 0, 0.2639, 0.1486]], "relaxed_in": "r²SCAN", "starting_structure": "a calculated one from the Alexandria database"}, "values": {"band_gap_eV": 2.02, "gap_type": "indirect", "valence_top_at": "near k = (0, 0.25, 1)", "conduction_bottom_at": "near k = (0.38, 0, 1)", "least_direct_gap_eV": 2.84, "least_direct_gap_at": "near k = (0, 0.28, 1)", "band_gap_with_spin_orbit_eV": 2.02}, "ground_state": {"method": "r²SCAN", "program": "dft", "energy_above_hull_meV_per_atom": 6, "band_gap_eV": 1.66, "magnetic_order": "none"}, "notes_on_the_results": {"notes": ["Spin–orbit coupling doesn't change the gap in r²SCAN on this structure, and so is taken not to change HSE06's."]}, "run_times": {"this_property": ["HSE06 single point with band energies (11 atoms, 72 k-points, bands at 5 k-points): 17 s on 16 vCPUs (Intel Xeon).", "r²SCAN+SOC single point with band energies (11 atoms, 72 k-points, with a search for the band edges over many further k-points): 9 s on 16 vCPUs (Intel Xeon).", "Together these used 6.9 vCPU-minutes.", "Of these, the runs added for a study of the band edges with spin–orbit coupling (methods run: r²SCAN+SOC) used 2.4 vCPU-minutes.", "A calculation may also rest on runs that weren't added for it."]}}